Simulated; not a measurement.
{"formula": "RhSbAs", "space_group": "P2_1/c", "property": "point defect", "of": {"defect": "C on As's site"}, "method": {"name": "HSE06 supercell at one k-point, with the atoms held where r²SCAN left them after a search in PBEsol, and corrected for its size", "program": "VASP 6.6.1, with our DFT code for the band gap and the permittivities, and pydefect 0.10.1 for the correction"}, "notes": ["Charges from +1 to −1 were calculated, in a supercell of 72 atoms whose images lie 11.7 Å apart. There, at one mean-value k-point, away from Γ, VASP relaxed nine defect structures with PBEsol, and then, with r²SCAN, the best at each charge that the defect held. A relaxation stops, often at its first step in the second functional, once it is predicted to gain under 4 meV more in the first or 8 meV in the second, and that gain is counted. One that runs out of steps may have up to 50 meV left. The size correction (after Kumagai and Oba) uses a static permittivity of 29 to 31 by axis, from our DFT code's perturbation theory with r²SCAN. That functional gives this crystal a direct gap of only 0.50 eV, so the permittivity is a rough one, from a coarse k-mesh that avoids the points of high symmetry.", "Only the nearest neighbours are listed, so longer bonds may be left out."], "caution": "The crystal's structure or ground state is in some doubt; see the notes after the results.", "structure": {"cell": {"a": 6.384, "b": 6.352, "c": 6.433, "beta": 114.83}, "sites": [["Rh", "4e", 0.2152, 0.008, 0.2062], ["Sb", "4e", 0.3445, 0.6285, 0.134], ["As", "4e", 0.1524, 0.1368, 0.8252]], "relaxed_in": "r²SCAN", "starting_structure": "a calculated one from the Materials Project"}, "values": {"host_band_gap_eV": 0.59, "stable_charges": [1, -1], "further_charges_may_be_stable": true, "transition_levels": [{"charges": "+1/-1", "above_valence_band_eV": 0.13, "below_conduction_band_eV": 0.46}]}, "ground_state": {"method": "r²SCAN", "program": "our DFT code", "energy_above_hull_meV_per_atom": 0, "magnetic_order": "none"}, "notes_on_the_results": {"notes": ["VASP then ran HSE06 on three of the defect's structures and on the perfect cell, with the atoms held. Those are the states that were stable in r²SCAN or might become so, and the hybrid hasn't tested any other charge. The valence-band top is the perfect cell's highest level, moved by r²SCAN's step from its k-point to the true top, and the gap of 0.6 eV is HSE06's by our DFT code. These values leave out spin–orbit coupling, which narrows the ground state's gap by 0.03 eV.", "As the Fermi level rises through the gap, the defect's charge goes from +1 to −1. (+1/−1) lies 0.13 eV above the valence-band top and 0.46 eV below the conduction-band bottom. It takes more than one electron at once, but there the charge 0 lies 0.05 eV higher, so near that a negative U isn't shown.", "Counting from the valence-band top, the study from r²SCAN's energies, in the same gap, has (+1/−1) at 0.20 eV.", "At a charge of −1, it has 3 Rh at 2.20 to 2.32 Å and 1 Sb at 2.37 Å, where As had 3 Rh at 2.46 Å and 1 Sb at 2.67 Å. At a charge of +1, it has 3 Rh at 2.07 Å, where As had 3 Rh at 2.46 Å and 1 Sb at 2.67 Å (of which 1 Sb is now 3.29 Å away), and lies 0.5 Å off the site.", "The remaining notes are on the crystal's structure and ground state.", "In r²SCAN, a gap as narrow as this crystal's is often half the real one, or less."], "on_the_method": {"known_error": "Only two deep acceptors' levels were checked, which were 0.06 and 0.13 eV deeper than measured."}}, "run_times": {"this_property": ["Our DFT code, r²SCAN single point (12 atoms, 40 k-points): 6 s on 4 vCPUs (AMD EPYC 9R45).", "Our DFT code, HSE06 single point with band energies (12 atoms, 72 k-points, bands at 8 k-points): 3.7 min on 16 vCPUs (AMD EPYC).", "Our DFT code, r²SCAN single point with band energies (12 atoms, 90 k-points, bands at 4 k-points): 15 s on 4 vCPUs (AMD EPYC).", "Our DFT code, r²SCAN DFPT permittivity and Born charges with their ground state (12 atoms, 36 k-points): 2.7 min on 16 vCPUs (AMD EPYC).", "Our DFT code, r²SCAN DFPT Γ-point phonons with their ground state (12 atoms, 36 k-points): 12 min on 16 vCPUs (AMD EPYC).", "pydefect, finite-size charge corrections, 10 runs: 2 to 3 s each on 4 vCPUs, summing to 22 s.", "Its runs, timed or not, include those on the perfect crystal, and the semilocal search for the defect's structures."]}}